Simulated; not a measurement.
{"formula": "VP2", "space_group": "I4/mcm", "property": "magnetic ordering temperature, exchange couplings and magnons", "method": {"name": "r²SCAN linear response, with a classical Monte Carlo", "program": "The DFT code and UppASD 6.0.2"}, "notes": ["The spins are turned slightly, with all the electrons free to relax, and the energy is mapped on E = −Σ J e·e over pairs of unit vectors, so a positive J favours parallel spins.", "The Curie–Weiss temperature is much rougher than an ordering temperature, and can have the wrong sign where couplings compete.", "A coupling's neighbours are the number of such pairs that an atom of its first site has, on average."], "caution": "Some of these results are doubtful; see the notes after them.", "values": {"neel_temperature_K": 711, "mean_field_temperature_K": 915, "curie_weiss_temperature_K": -91, "model_keeps_the_order": true, "magnon_bandwidth_meV": 728, "fastest_magnon_speed_km_per_s": 140, "mean_spins_with_what_they_induce_μB": {"V": 0.87}, "chief_couplings": [{"pair": "V–V", "distance_Å": 2.81, "neighbours": 2, "spins": "opposed", "J_meV": -36.8}, {"pair": "V–V", "distance_Å": 3.85, "neighbours": 4, "spins": "parallel", "J_meV": 24.6}, {"pair": "V–V", "distance_Å": 4.76, "neighbours": 8, "spins": "opposed", "J_meV": -4.2}, {"pair": "V–V", "distance_Å": 5.61, "neighbours": 2, "spins": "parallel", "J_meV": 9.3}, {"pair": "V–V", "distance_Å": 6.12, "neighbours": 8, "spins": "opposed", "J_meV": -3.5}, {"pair": "V–V", "distance_Å": 7.7, "neighbours": 4, "spins": "parallel", "J_meV": 3.7}, {"pair": "V–V", "distance_Å": 7.82, "neighbours": 8, "spins": "parallel", "J_meV": -3.3}]}, "structure": {"cell": {"a": 5.441, "c": 5.61}, "sites": [["V", "4a", 0, 0, 0.25], ["P", "8h", 0.1416, 0.6416, 0]], "relaxed_in": "r²SCAN", "starting_structure": "a guess, made by putting other elements into another crystal's structure, and relaxing or resizing it with learned potentials"}, "ground_state": {"method": "r²SCAN", "program": "dft", "energy_above_hull_meV_per_atom": 134, "magnetic_order": "antiferromagnetic"}, "repeats": [{"of": "the spins' linear response", "report": ["It gave no result. No other code that we have gives this response for a metal."]}], "notes_on_the_results": {"notes": ["In this calculation it is a metal.", "All of one atom's couplings add up to: V +236 meV. In such a sum each counts as positive where it favours this order. The model fades them out between 12 and 24 Å, and each sum is of the faded ones, though the chief couplings are given whole. In the model, parallel spins lie 130 meV per spin above this order, with the structure held.", "In the model this order is stable against every small turn, so no spiral, canting or other order lies lower.", "Moments this small change their size as they turn, which the model leaves out, so the temperatures may be wrong by a factor of two or more.", "The magnons are from linear spin-wave theory without anisotropy. The higher magnons would be broadened by the electrons' spin flips. The model holds these small moments at a fixed size, so its magnons may be far off.", "The response is on a k-mesh of 729 points, with a smearing of 0.1 eV.", "A metal's distant couplings converge slowly. In our test on 142 metals of up to 16 atoms, by the force theorem, a k-mesh 1.5 times as fine, with the couplings faded out by 36 Å, changed the mean-field temperature by a median 1%. It changed those stiffnesses and magnon speeds that we would give as values by a median 3%, and one in ten by over 14%, and it reversed the order's stability against small turns in 9 of the metals.", "The remaining notes are on the crystal's structure and ground state.", "The crystal lies 134 meV per atom above another structure of this formula, one from the Materials Project in space group C2/m.", "Only some starts reach its moments, and DFT often gives such a metal moments that the real one lacks, so this one's may not be real."]}, "run_times": {"this_property": ["r²SCAN single point (12 atoms, 5×5×5 k-mesh, spin-polarised, light settings): 6 s on 4 vCPUs (Intel Xeon).", "r²SCAN single point with exchange couplings (12 atoms, 9×9×9 k-mesh, spin-polarised): 16 min on 8 vCPUs (Intel Xeon).", "UppASD, classical Heisenberg Monte Carlo temperature scan with the model's ground state and spin waves (4 spins and 2,768 couplings per cell, supercells of some thousands of spins): 4.2 min on 4 vCPUs (AMD EPYC).", "Together these used 2.5 vCPU-hours."]}}